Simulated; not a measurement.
{"formula": "La3HfN4", "space_group": "Cmmm", "property": "relaxed structure and formation energy", "method": {"name": "r²SCAN", "program": "dft", "known_error": "On compounds other than oxides and halides in our tests, it missed measured formation enthalpies by 0.06 eV per atom and volumes by 1.6% on average. Its competing phases and elements may have used any of our builds. Put on one zero, their energies agreed within 0.13 meV per atom in nine of ten, but about one magnetic run in fifty ended in another state."}, "notes": ["The values with spin–orbit coupling rest on a further run, with no atom moved. All the others leave it out.", "The hull is built from a list of measured and predicted phases of these elements, in the same method. Most of those were relaxed by a learned potential and then loosely by DFT, which in a few left the potential's cell as it was.", "In our tests the cohesive energies of 22 transition metals missed by 0.4 eV per atom on average, and a compound carries its elements' errors in proportion.", "The states at the Fermi level are averaged over about 0.1 eV.", "A label such as La1 counts that element's sites, in the structure's order.", "The formation energy is relative to double hcp La, hcp Hf and N₂ molecules.", "Our list of phases has no other structure of this formula, so none was compared."], "structure": {"cell": {"a": 7.225, "b": 10.203, "c": 3.551}, "sites": [["La", "2a", 0, 0, 0], ["La", "4f", 0.25, 0.25, 0.5], ["Hf", "2b", 0.5, 0, 0], ["N", "4h", 0.2797, 0, 0.5], ["N", "4i", 0, 0.2785, 0]], "relaxed_in": "r²SCAN", "before_relaxation": {"source": "a guess, made by putting other elements into a known structure and scaling its cell", "space_group": "Cmmm", "cell": {"a": 7.121, "b": 10.023, "c": 3.54}, "sites": [["La", "2a", 0, 0, 0], ["La", "4f", 0.25, 0.25, 0.5], ["Hf", "2b", 0.5, 0, 0], ["N", "4h", 0.2681, 0, 0.5], ["N", "4i", 0, 0.261, 0]]}}, "values": {"formation_energy_eV_per_atom": -1.574, "energy_above_hull_meV_per_atom": 80, "cohesive_energy_eV_per_atom": 6.24, "band_gap_eV": 0.0, "states_at_fermi_level_per_eV_per_atom": 0.19, "unenhanced_sommerfeld_coefficient_mJ_per_K2_per_mol_of_atoms": 0.45, "density_g_per_cm3": 8.26, "volume_Å3_per_atom": 16.36, "magnetic_order": "none", "formation_energy_with_spin_orbit_eV_per_atom": -1.573, "band_gap_with_spin_orbit_eV": 0.0, "states_at_fermi_level_with_spin_orbit_per_eV_per_atom": 0.19, "dimensions_of_bonding": 3, "is_polar": false, "nearest_neighbours_Å": {"Hf–N": 2.26, "La–N": 2.55}, "neighbours": {"La1": "6 N (4 at 2.69 and 2 at 2.84 Å), 10 La (2 at 3.55 and 8 at 3.59 Å) and 2 Hf at 3.61 Å [LaN₆ octahedron, angles 83 to 97°]", "La2": "6 N (4 at 2.55 and 2 at 2.56 Å), 8 La (2 at 3.55, 4 at 3.59 and 2 at 3.61 Å) and 4 Hf at 3.59 Å [LaN₆ octahedron, angles 80 to 100°]", "Hf": "6 N (2 at 2.26 and 4 at 2.38 Å), 2 Hf at 3.55 Å and 10 La (8 at 3.59 and 2 at 3.61 Å) [HfN₆ octahedron, angles 84 to 96°]", "N1": "2 Hf at 2.38 Å and 4 La (2 at 2.56 and 2 at 2.69 Å)", "N2": "1 Hf at 2.26 Å and 5 La (4 at 2.55 and 1 at 2.84 Å)"}, "lowest_mixture_of_other_formulas": [{"formula": "LaN", "space_group": "I4mm", "share_of_atoms": 0.5, "formation_energy_eV_per_atom": -1.531, "structure_is_from": "our own calculations"}, {"formula": "LaHfN2", "space_group": "R-3m", "share_of_atoms": 0.5, "formation_energy_eV_per_atom": -1.777, "structure_is_from": "Alexandria"}], "energy_above_that_mixture_meV_per_atom": 80}, "notes_on_the_results": {"notes": ["DFT reaches this structure both by itself and after a learned potential has taken the relaxation's first steps. No distortion of lower symmetry was looked for, except any that an order of spins or orbitals brings, so the crystal may be unstable against one.", "Through its 6 N, La1 shares edges with 10 La and 2 Hf, and corners with 6 Hf. Through its 6 N, La2 shares edges with 8 La and 4 Hf, and corners with 6 La (La–N–La 167 to 170°). Through its 6 N, Hf shares edges with 10 La and 2 Hf, and corners with 6 La.", "The LaN in the mixture lies 12 meV per atom below a measured form, which is in space group Fm-3m (COD 1537959).", "No lower state came from starting with parallel spins."]}, "run_times": {"relaxation_and_ground_state": ["The learned potential PET-MAD, first guess at the structure, which DFT may not use (8 atoms): 14 s on 4 vCPUs (AMD EPYC).", "r²SCAN single point, 6 runs (8 atoms): from 7 s (250 k-points, light settings) to 16 s (250 k-points, spin-polarised, light settings) on 4 vCPUs (AMD EPYC), summing to 71 s.", "r²SCAN relaxation (8 atoms, 300 k-points, 5 steps): 10 s on 16 vCPUs (Intel Xeon).", "r²SCAN relaxation (8 atoms, 120 k-points, 5 steps): 10 s on 4 vCPUs (AMD EPYC).", "r²SCAN single point with band energies (8 atoms, 336 k-points, bands at 297 k-points): 7 s on 16 vCPUs (AMD EPYC).", "r²SCAN single point with density of states (8 atoms, 128 k-points, 1,024-point k-mesh for the density of states): 15 s on 4 vCPUs (AMD EPYC).", "r²SCAN+SOC single point with density of states (8 atoms, 128 k-points, 1,024-point k-mesh for the density of states): 15 s on 16 vCPUs (AMD EPYC).", "Together these used 16 vCPU-minutes."]}}